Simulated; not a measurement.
{"formula": "ZrSe2", "space_group": "P-3m1", "property": "an insulator's gap by self-consistent GW, the same whatever the starting functional", "method": {"name": "QSGW, starting from the crystal as relaxed in r²SCAN+rVV10", "program": "VASP 6.6.1; our DFT code", "as_run": ["QSGW, by VASP on top of our DFT code's G₀W₀, on the structure that r²SCAN+rVV10 relaxed in our DFT code, without spin–orbit coupling or phonons. Starting from HSE06, the levels and orbitals are iterated in both G and the screening."], "by_quantity": ["band gap, least direct gap: QSGW"], "in_general": "Quasiparticle self-consistent GW iterates the levels and orbitals until they reproduce themselves, so it doesn't depend on the starting functional. Its screening lacks the attraction between electrons and holes and is too weak, so its gaps were 0.55 eV wider than measured ones on average over 154 crystals (Großmann and colleagues, 2025). Spin–orbit coupling and phonons, which both narrow gaps, are left out. Our DFT code calculates the first step and VASP the further cycles. Our own scripts extrapolate the first step in plane waves and k-points, add the cycles' change, corrected for their coarse mesh, and interpolate onto denser bands."}, "notes": ["QSGW, by VASP on top of our DFT code's G₀W₀, on the structure that r²SCAN+rVV10 relaxed in our DFT code, without spin–orbit coupling or phonons. Starting from HSE06, the levels and orbitals are iterated in both G and the screening."], "structure": {"cell": {"a": 3.788, "c": 6.183}, "sites": [["Zr", "1a", 0, 0, 0], ["Se", "2d", "1/3", "2/3", 0.2537]], "relaxed_in": "r²SCAN+rVV10", "starting_structure": "a calculated one from the Materials Project"}, "values": {"band_gap_by_QSGW_in_eV": 1.44, "least_direct_gap_by_QSGW_in_eV": 2.26}, "notes_on_the_results": {"notes": ["Band gap by QSGW: 1.44 eV, indirect, from Γ to L. The least direct gap is 2.26 eV, at Γ.", "Between the two edge states HSE06 gives a gap of 0.96 eV, one step of GW from it gives 1.38 and QSGW gives 1.44."], "on_the_method": {"caveats": ["The numerical error is about ±0.10 eV, its largest part from the first step's extrapolations."], "uncertainty_of_the_calculation": {"band gap": "0.1 eV"}}}, "run_times": {"this_calculation": ["Our DFT code, G₀W₀@HSE06 quasiparticle energies with their ground state (3 atoms, 100 k-points, 196 bands, 100 eV screening cutoff): 1.8 min on 4 vCPUs (AMD EPYC).", "Our DFT code, G₀W₀@HSE06 quasiparticle energies with their ground state (3 atoms, 192 k-points, 196 bands, 100 eV screening cutoff): 2.1 min on 16 vCPUs (AMD EPYC).", "Our DFT code, G₀W₀@r²SCAN quasiparticle energies with their ground state, 4 runs (3 atoms, 2×2×2 k-mesh): from 3 s (196 bands, 100 eV screening cutoff) to 3.5 min (1,418 bands, 400 eV screening cutoff) on 4 vCPUs (AMD EPYC), summing to 4.4 min.", "Our DFT code, r²SCAN+rVV10 single point with band energies (3 atoms, 320 k-points, bands at 37 k-points): 3 s on 4 vCPUs (AMD EPYC)."]}}